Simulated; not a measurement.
{"formula": "Ca2Pd3ZnSi4", "space_group": "P-4m2", "property": "plasma frequency and Fermi velocity", "method": {"name": "r²SCAN", "program": "The DFT code and BoltzTraP2 26.3.1", "known_error": "In our tests on 28 metals, its plasma frequencies missed the measured ones by 13% in the median and were mostly too high, most of all in the magnets Fe and FeSn, at 1.7 and 2.6 times the measured."}, "notes": ["BoltzTraP2 interpolated the bands from 720 irreducible k-points. The sums over the Fermi surface are at 300 K, without spin–orbit coupling. The plasma frequency is Drude's, unscreened. All electrons are taken to have one mean free path λ, which isn't calculated. Correlations that make electrons heavier are left out."], "structure": {"cell": {"a": 4.141, "c": 10.178}, "sites": [["Ca", "2g", 0, 0.5, 0.25], ["Pd", "1a", 0, 0, 0], ["Pd", "2g", 0, 0.5, 0.6253], ["Zn", "1b", 0.5, 0.5, 0], ["Si", "1c", 0.5, 0.5, 0.5], ["Si", "1d", 0, 0, 0.5], ["Si", "2g", 0, 0.5, 0.8633]], "relaxed_in": "r²SCAN", "starting_structure": "a calculated one from the Alexandria database"}, "values": {"plasma_frequency_eV": 5.34, "rms_fermi_velocity_1e5_m_per_s": 7.21, "resistivity_times_mean_free_path_1e-16_ohm_m2": 12.9, "lowest_plasma_frequency_eV": 4.13, "highest_plasma_frequency_eV": 5.86, "resistivity_times_mean_free_path_along_best_axis_1e-16_ohm_m2": 10.8, "resistivity_times_mean_free_path_along_worst_axis_1e-16_ohm_m2": 21.2}, "ground_state": {"method": "r²SCAN", "program": "dft", "energy_above_hull_meV_per_atom": 53, "magnetic_order": "none"}, "notes_on_the_results": {"notes": ["The plasma frequency is 5.86 eV in the ab plane and 4.13 along c, with a root mean square of 5.34. On their own k-mesh, these sums have 0.37 states per eV and atom at the Fermi level.", "The resistivity times λ is 10.8 × 10⁻¹⁶ Ω m² in the ab plane and 21.2 along c, with a harmonic mean of 12.9."]}, "run_times": {"this_property": ["r²SCAN single point with band energies (10 atoms, 256 k-points, bands at 50 k-points): 19 s on 4 vCPUs (AMD EPYC).", "r²SCAN single point with band energies, 6 runs (10 atoms, 256 k-points): from 13 s (bands at 288 k-points) to 24 s (bands at 720 k-points) on 16 vCPUs (AMD EPYC), summing to 1.7 min.", "BoltzTraP2, band interpolation and Boltzmann transport, 4 runs (10 atoms): from 7 s (6 bands, 50 irreducible k-points) to 11 s (6 bands, 720 irreducible k-points) on 4 vCPUs (AMD EPYC), summing to 36 s.", "Together these used 31 vCPU-minutes."]}}